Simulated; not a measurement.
{"formula": "Ti5In2C3", "space_group": "R-3m", "property": "orbital make-up of the electronic states", "method": {"name": "r²SCAN, with Löwdin's projections of the states", "program": "our DFT code", "known_error": "In our tests on 61 crystals, our DFT code and VASP agreed within 0.05 eV on a centre and 1 point on a share nine times in ten, but another choice of orbitals often changes a share by 10 to 60% of itself, and typically moves a centre by 0.1 eV, or by 0.3 for an early metal's d and 0.7 for a metal's p."}, "notes": ["Our DFT code projects the states on free atoms' orbitals, made orthogonal by Löwdin's method, and our own script averages over energy, so counts and shares are approximate.", "A shell's centre is the mean energy of the middle 80% of its filled states, over all its element's atoms, and its marks are the means around their 10% and 90% points. Its count includes its share of the bonds, so a formally empty shell has one too.", "Energies are from the Fermi level, and states are counted down to −17 eV. A shell may have gaps between its marks, so its centre is a mean and needn't be a level. Weight in a distant band can pull a mark far out, and the centre too.", "Densities of states are of both spins, and are converged to about 5%, except beside narrow peaks and in dips. Those at the Fermi level are averaged over about 0.1 eV, so beside a steep edge they take in its tail.", "The rest of the states lies in shells that aren't named, such as most elements' outer s, or in no orbital, as between the atoms. Most metals' empty p shells aren't projected on, so their neighbours' counts and shares take in part of that weight.", "These states are calculated without spin–orbit coupling, which would split In 5p."], "values": {"filled_shells": {"Ti 3d": {"electrons_per_atom": 2.8, "centre_eV": -2.44, "lower_mark_eV": null, "upper_mark_eV": -0.5}, "In 5s": {"electrons_per_atom": 1.2, "centre_eV": -5.44, "lower_mark_eV": -8.6, "upper_mark_eV": -1.9}, "In 5p": {"electrons_per_atom": 2.3, "centre_eV": -2.83, "lower_mark_eV": null, "upper_mark_eV": -0.8}, "C 2p": {"electrons_per_atom": 3.4, "centre_eV": -3.4, "lower_mark_eV": -4.9, "upper_mark_eV": -2.3}}, "states_at_the_fermi_level_per_eV_per_atom": 0.28, "mean_states_per_eV_per_atom_in_ranges_from_the_fermi_level": {"−1.5 to 0 eV": 0.52, "−0.3 to 0 eV": 0.34, "0 to 0.3 eV": 0.29, "0 to 1.5 eV": 0.47}, "shares_at_the_fermi_level_percent": {"Ti 3d": 82, "In 5p": 9, "C 2p": 3, "In 5s": 2, "the rest": 4}, "states_at_the_fermi_level_per_eV_per_atom_of_its_element": {"Ti 3d": 0.47, "In 5s": 0.033, "In 5p": 0.13, "C 2p": 0.029}}, "structure": {"cell": {"a": 3.123, "c": 49.832}, "sites": [["Ti", "3a", 0, 0, 0], ["Ti", "6c", 0, 0, 0.189], ["Ti", "6c", 0, 0, 0.2867], ["In", "6c", 0, 0, 0.0957], ["C", "3b", 0, 0, 0.5], ["C", "6c", 0, 0, 0.3593]], "relaxed_in": "r²SCAN", "starting_structure": "a calculated one, made by putting other elements into a structure from the Materials Project or the Crystallography Open Database and relaxing it with the learned potential PET-OMat"}, "ground_state": {"method": "r²SCAN", "program": "our DFT code", "energy_above_hull_meV_per_atom": 1, "magnetic_order": "none"}, "notes_on_the_results": {"notes": ["Part of Ti 3d lies far down, among the s bands, which pull its lower mark down to −6.8 eV, so that isn't given as a value.", "Part of In 5p lies far down, among the s bands, which pull its lower mark down to −7.2 eV, so that isn't given as a value.", "Within 1.5 eV of the Fermi level the density of states, per eV and atom and averaged over about 0.1 eV, is highest (0.87) at the upper end of that range. Within 1.5 eV of the Fermi level it is lowest (0.28) at +0.05 eV."]}, "run_times": {"this_property": ["Our DFT code, r²SCAN single point with density of states (10 atoms, 13×13×13 k-mesh, 24×24×24 k-mesh for the density of states): 63 s on 16 vCPUs (AMD EPYC)."]}}